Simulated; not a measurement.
{"formula": "TiI2Cl", "space_group": "Amm2", "property": "effective masses", "method": {"name": "r²SCAN+U+rVV10 without spin–orbit coupling or phonons, as the bare bands' conductivity masses, averaged over each edge's carriers at 300 K", "program": "The DFT code and BoltzTraP2 26.3.1"}, "notes": ["A carrier's mass is the harmonic mean over directions.", "The distance to the next band is the least at one k-point, among the states within 0.1 eV of the edge.", "The masses are averaged over magnetic domains.", "Spin–orbit coupling on its heavy atoms can change the masses markedly.", "The moments are held in their order, which a real crystal may have lost at 300 K. Another order, even of nearly the same energy, can halve or double a heavy mass.", "The magnetic cell is 4 times as large as the crystal's primitive cell. That folds the bands, so the next band can be the same one, brought from another wavevector.", "These masses can depend strongly on the U, and with the same U two codes differed by a quarter in one of our tests. Real carriers in such a crystal may hop as small polarons, which are left out.", "The remaining notes are on the crystal's structure and ground state.", "In our tests on five chlorides and bromides, the gap in r²SCAN with a U was up to 1.5 eV too narrow.", "r²SCAN+U+rVV10 can choose the wrong magnetic order, or give one to a crystal that really has none.", "A U can give moments to a compound with one d electron that really has none, as it does the metal SrVO₃, and VO₂, whose ions really pair."], "caution": "Some of these results are doubtful; see the notes after them.", "values": {"electron_mass_mₑ": 7.9, "electron_masses_by_direction_mₑ": {"along a": 3.2, "along b": 24, "along c": 36}, "electron_density_of_states_mass_mₑ": 11, "effective_density_of_conduction_states_at_300_K_per_cm3": 9e+20, "distance_to_the_next_conduction_band_of_its_spin_eV": 0.0, "hole_mass_mₑ": 3.5, "hole_masses_by_direction_mₑ": {"along a": 1.3, "along c": 25, "along b": 25}, "hole_density_of_states_mass_mₑ": 4.8, "effective_density_of_valence_states_at_300_K_per_cm3": 2.6e+20, "distance_to_the_next_valence_band_of_its_spin_eV": 0.0}, "structure": {"cell": {"a": 6.371, "b": 12.047, "c": 7.105}, "sites": [["Ti", "4c", 0.2591, 0, 0], ["I", "2a", 0, 0, 0.3219], ["I", "2b", 0.5, 0, 0.669], ["I", "4d", 0, 0.1657, 0.8504], ["Cl", "4e", 0.5, 0.1376, 0.1322]], "relaxed_in": "r²SCAN+U+rVV10 (U = 1.4 eV on Ti)", "starting_structure": "a calculated one from the Open Quantum Materials Database"}, "ground_state": {"method": "r²SCAN+U+rVV10", "program": "dft", "energy_above_hull_meV_per_atom": 36, "magnetic_order": "antiferromagnetic"}, "notes_on_the_results": {"notes": ["Two bands of one spin meet at the conduction bottom, to within 5 meV."], "on_the_method": {"known_error": "We have no test on magnets or on bands as narrow as its electrons' and holes', whose masses depend strongly on the functional and the U, and whose real carriers often hop as small polarons."}}, "run_times": {"this_property": ["r²SCAN+U+rVV10 single point with band energies, 8 runs (32 atoms, 64 k-points, spin-polarised): from 1.7 min (bands at 1 k-point) to 9.3 min (bands at 160 k-points) on 16 vCPUs, summing to 39 min.", "BoltzTraP2, band interpolation and Boltzmann transport (32 atoms, 30 bands, 375 irreducible k-points): 6 s on 4 vCPUs (AMD EPYC).", "Together these used 11 vCPU-hours."]}}